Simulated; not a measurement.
{"formula": "Ni6CuGa3", "space_group": "P2_1/m", "property": "relaxed structure and formation energy", "method": {"name": "r²SCAN", "program": "dft", "known_error": "On alloys and other crystals with few anions or none in our tests, it missed measured formation enthalpies by 0.05 eV per atom and volumes by 1.5% on average. Its competing phases and elements may have used any of our builds. Put on one zero, their energies agreed within 0.13 meV per atom in nine of ten, but about one magnetic run in fifty ended in another state."}, "notes": ["A learned potential took the relaxation's first steps, and DFT finished it. No distortion of lower symmetry was looked for, except any that an order of spins or orbitals brings, so the crystal may be unstable against one.", "The hull is built from a list of measured and predicted phases of these elements, in the same method. Most of those were relaxed by a learned potential and then loosely by DFT, which in a few left the potential's cell as it was.", "In our tests the cohesive energies of 22 transition metals missed by 0.4 eV per atom on average, and a compound carries its elements' errors in proportion.", "The states at the Fermi level are averaged over about 0.1 eV.", "A label such as Ni1 counts that element's sites, in the structure's order.", "The formation energy is relative to ferromagnetic fcc Ni, fcc Cu and α-Ga.", "Our list of phases has no other structure of this formula, so none was compared."], "values": {"formation_energy_eV_per_atom": -0.251, "energy_above_hull_meV_per_atom": 53, "cohesive_energy_eV_per_atom": 4.28, "band_gap_eV": 0.0, "states_at_fermi_level_per_eV_per_atom": 0.52, "unenhanced_sommerfeld_coefficient_mJ_per_K2_per_mol_of_atoms": 1.23, "density_g_per_cm3": 9.13, "volume_Å3_per_atom": 11.36, "magnetic_order": "none", "dimensions_of_bonding": 3, "is_polar": false, "nearest_neighbours_Å": {"Ni–Ga": 2.41, "Ni–Cu": 2.46, "Ni–Ni": 2.46}, "neighbours": {"Ni1": "8 Ni at 2.46 to 2.56 Å and 4 Ga (1 at 2.48, 1 at 2.56 and 2 at 2.60 Å) [anticuboctahedron]", "Ni2": "6 Ni (2 at 2.46, 1 at 2.53 and 3 at 2.62 Å), 5 Ga at 2.47 to 2.57 Å and 1 Cu at 2.51 Å [anticuboctahedron]", "Ni3 and Ni4": "4 Ga at 2.42 to 2.58 Å, 3 Cu at 2.46 to 2.50 Å and 5 Ni at 2.49 to 2.62 Å [anticuboctahedron]", "Ni5": "7 Ga at 2.48 to 2.58 Å and 5 Ni at 2.52 to 2.61 Å [anticuboctahedron]", "Ni6": "4 Ga (1 at 2.41, 1 at 2.45 and 2 at 2.47 Å), 1 Cu at 2.47 Å and 7 Ni at 2.48 to 2.61 Å [anticuboctahedron]", "Cu": "8 Ni at 2.46 to 2.51 Å, 2 Ga at 2.55 and 2.59 Å and 2 Cu at 2.59 Å [anticuboctahedron]", "Ga1": "11 Ni at 2.45 to 2.60 Å and 1 Ga at 2.74 Å [anticuboctahedron]", "Ga2": "8 Ni at 2.41 to 2.57 Å, 1 Cu at 2.55 Å and 3 Ga (2 at 2.69 and 1 at 2.74 Å) [anticuboctahedron]", "Ga3": "9 Ni at 2.42 to 2.58 Å, 1 Cu at 2.59 Å and 2 Ga at 2.69 Å [anticuboctahedron]"}, "lowest_mixture_of_other_formulas": [{"formula": "Ni2Ga", "space_group": "Pmma", "share_of_atoms": 0.6, "formation_energy_eV_per_atom": -0.333, "structure_is_by_analogy": true}, {"formula": "Ni2CuGa", "space_group": "I4/mmm", "share_of_atoms": 0.4, "formation_energy_eV_per_atom": -0.26, "structure_is_from": "our own calculations"}], "energy_above_that_mixture_meV_per_atom": 53}, "structure": {"cell": {"a": 6.718, "b": 4.111, "c": 8.845, "beta": 111.49}, "sites": [["Ni", "2e", 0.014, 0.25, 0.1757], ["Ni", "2e", 0.0135, 0.25, 0.6794], ["Ni", "2e", 0.2129, 0.25, 0.4749], ["Ni", "2e", 0.4136, 0.25, 0.2761], ["Ni", "2e", 0.6113, 0.25, 0.0738], ["Ni", "2e", 0.808, 0.25, 0.8684], ["Cu", "2e", 0.6121, 0.25, 0.5712], ["Ga", "2e", 0.2003, 0.25, 0.9801], ["Ga", "2e", 0.4236, 0.25, 0.7751], ["Ga", "2e", 0.8257, 0.25, 0.3798]], "relaxed_in": "r²SCAN", "before_relaxation": {"source": "a calculated one from the Alexandria database", "space_group": "P2_1/m", "cell": {"a": 6.799, "b": 4.168, "c": 8.953, "beta": 111.3}, "sites": [["Ni", "2e", 0.0128, 0.25, 0.1755], ["Ni", "2e", 0.013, 0.25, 0.6792], ["Ni", "2e", 0.2119, 0.25, 0.475], ["Ni", "2e", 0.4124, 0.25, 0.2755], ["Ni", "2e", 0.6093, 0.25, 0.0735], ["Ni", "2e", 0.8073, 0.25, 0.8681], ["Cu", "2e", 0.6114, 0.25, 0.5705], ["Ga", "2e", 0.199, 0.25, 0.9797], ["Ga", "2e", 0.4239, 0.25, 0.7747], ["Ga", "2e", 0.8254, 0.25, 0.3794]]}}, "notes_on_the_results": {"notes": ["No lower state came from starting with parallel or opposed spins. The first, coarse run had moments, which died in the relaxation."]}, "run_times": {"relaxation_and_ground_state": ["The learned potential PET-OMat, first guess at the structure, which DFT may not use (20 atoms): 10 s on 4 vCPUs (AMD EPYC).", "r²SCAN single point (20 atoms, 50 k-points, spin-polarised): 57 s on 4 vCPUs (Intel Xeon).", "r²SCAN single point, 12 runs: from 16 s (20 atoms, 144 k-points, light settings) to 1.9 min (40 atoms, 84 k-points, spin-polarised, light settings) on 16 vCPUs (Intel Xeon), summing to 9.1 min.", "r²SCAN relaxation, 3 runs (20 atoms): from 55 s (378 k-points, 4 steps) to 2.2 min (180 k-points, spin-polarised, 5 steps) on 16 vCPUs (Intel Xeon), summing to 4.4 min.", "r²SCAN single point with band energies (20 atoms, 200 k-points, bands at 295 k-points): 57 s on 16 vCPUs (Intel Xeon).", "Together these used 3.9 vCPU-hours."]}}